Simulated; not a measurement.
{"formula": "Na2Si2O5", "space_group": "P2_1/c", "property": "Seebeck coefficient against doping and temperature", "of": {"carriers": "holes"}, "method": {"name": "Boltzmann equation at a constant relaxation time, on r²SCAN's bands with spin–orbit coupling", "program": "The DFT code and BoltzTraP2 26.3.1", "known_error": "In our only tests with gaps over 1 eV in r²SCAN, on three oxides and TiCoSb, whose gaps reach 2.2 eV, it fell short of all 14 measured coefficients, typically by a third. Our checks add no k-points between the lines that a note describes, so a value can occasionally be off by several times what they show, above all where many bands cross near an edge, as in a supercell."}, "notes": ["Each mass is that of one parabolic band with as many holes and the same conductivity or Seebeck coefficient.", "The values without an axis are for grains of all orientations side by side. In so low a symmetry the axes are the conductivity's principal ones, which are found anew at each doping and temperature.", "While one sign of carrier conducts, the coefficient depends on how the relaxation time changes with energy, and not on its length. The second set of values has scattering in proportion to the density of states, which in doped crystals missed measurements by more, nearly always falling short, and sometimes had the wrong sign.", "The highest power factor is sought among the dopings of 10¹⁷ to 10²¹ per cm³ that give the coefficient the carriers' own sign, and leave the Fermi level within 0.5 eV of the gap.", "Doping only moves the Fermi level in the static crystal's bands, which is crude at 10²¹ per cm³. Phonon drag and polarons are left out, and whether the crystal can be so doped or so heated isn't calculated.", "The remaining notes are on the crystal's structure and ground state.", "The gap in r²SCAN is typically 20 to 30% too narrow, by our tests."], "caution": "Some of these results are doubtful; see the notes after them.", "structure": {"cell": {"a": 8.109, "b": 4.835, "c": 12.255, "beta": 104.01}, "sites": [["Na", "4e", 0.1204, 0.2467, 0.0565], ["Na", "4e", 0.363, 0.7246, 0.5275], ["Si", "4e", 0.0975, 0.7031, 0.2232], ["Si", "4e", 0.4728, 0.6817, 0.8183], ["O", "4e", 0.0485, 0.1252, 0.7326], ["O", "4e", 0.1103, 0.7323, 0.5986], ["O", "4e", 0.2743, 0.7457, 0.8202], ["O", "4e", 0.4055, 0.244, 0.5629], ["O", "4e", 0.4837, 0.1469, 0.2865]], "relaxed_in": "r²SCAN", "starting_structure": "a measured one from the Crystallography Open Database"}, "values": {"net_doping_per_cm3": [1e+18, 1e+19, 1e+20, 1e+21], "seebeck_coefficient_microvolt_per_K": {"300 K": [801, 603, 404, 202], "600 K": [843, 645, 446, 247], "900 K": [863, 665, 466, 266]}, "seebeck_coefficient_with_scattering_by_density_of_states_microvolt_per_K": {"300 K": [828, 629, 431, 231], "600 K": [867, 669, 470, 270], "900 K": [880, 682, 483, 282]}, "seebeck_coefficient_by_axis_microvolt_per_K": {"best conducting": {"300 K": [null, null, null, null], "600 K": [null, null, null, null], "900 K": [null, null, null, null]}, "second": {"300 K": [792, 594, 395, 193], "600 K": [835, 637, 438, 238], "900 K": [856, 658, 459, 260]}, "third": {"300 K": [809, 611, 412, 213], "600 K": [860, 662, 464, 265], "900 K": [884, 686, 487, 288]}}, "conductivity_over_relaxation_time_1e18_per_ohm_m_s": {"300 K": [null, null, null, null], "600 K": [null, null, null, null], "900 K": [null, null, null, null]}, "conductivity_over_relaxation_time_by_axis_1e18_per_ohm_m_s": {"best conducting": {"300 K": [null, null, null, null], "600 K": [null, null, null, null], "900 K": [null, null, null, null]}, "second": {"300 K": [0.0028, 0.028, 0.27, 2.5], "600 K": [0.002, 0.02, 0.2, 1.9], "900 K": [0.0016, 0.016, 0.16, 1.6]}, "third": {"300 K": [0.00061, 0.0061, 0.061, 0.58], "600 K": [0.00053, 0.0053, 0.053, 0.52], "900 K": [0.00049, 0.0049, 0.049, 0.49]}}, "fermi_level_below_the_valence_band_top_eV": {"300 K": [-0.2, -0.14, -0.08, -0.01], "600 K": [-0.43, -0.31, -0.19, -0.07], "900 K": [-0.67, -0.49, -0.31, -0.13]}, "conductivity_mass_in_electron_masses": {"300 K": [null, null, null, null], "600 K": [null, null, null, null], "900 K": [null, null, null, null]}, "seebeck_mass_in_electron_masses": {"300 K": [11, 11, 11, 9.8], "600 K": [7.5, 7.5, 7.5, 7.1], "900 K": [5.8, 5.8, 5.8, 5.6]}, "highest_power_factor_over_relaxation_time_1e10_W_per_m_K2_s": {"300 K": null, "600 K": null, "900 K": null}, "doping_at_that_power_factor_per_cm3": {"300 K": null, "600 K": null, "900 K": null}, "seebeck_coefficient_at_that_power_factor_microvolt_per_K": {"300 K": null, "600 K": null, "900 K": null}, "gap_of_these_bands_eV": 5.26}, "ground_state": {"method": "r²SCAN", "program": "dft", "energy_above_hull_meV_per_atom": 0, "magnetic_order": "none"}, "notes_on_the_results": {"notes": ["The holes are so heavy that they may hop rather than move in bands, which the calculation assumes.", "The bands have a gap of 5.26 eV, against a gap of 5.26 eV without spin–orbit coupling.", "Within 0.3 eV of their top, the valence bands have maxima at the zone-boundary point k = (0.5, 0.5, 0) (one valley, shared by 2 bands), at a point near k = (0.5, 0.26, −0.5) (2 valleys, 0.03 eV lower), at Γ (one valley, 0.04 eV lower), at the zone-boundary point k = (0.5, 0.5, −0.5) (one valley, shared by 2 bands, 0.10 eV lower) and further off at other points. Here k is in the reciprocal axes of the conventional cell. Valleys with a barrier of under 15 meV between them count as one. Where two bands cross, the interpolation can make the crossing look like a valley.", "The sums count the calculated bands' states within 1.2 eV of the band edges, with BoltzTraP2's limit on the Fermi function's argument (fd._FD_XMAX) set to 60. For the second set, our script finds the mean squared velocity at each energy in bins of 0.005 meV, on up to eight randomly shifted k-meshes.", "BoltzTraP2 interpolated the bands from 253 k-points that symmetry leaves distinct, and misses further points near the edges by about 3 meV. The crystal's lattice planes lie up to 11.9 Å apart, so each k-point near a band edge was put on a line of 12 across the zone, at right angles to those planes. As a check, the sums were repeated with lines of half as many, and with a Fourier series that is smoother from one line to the next, each time with other random shifts. That changes the given tables of Seebeck coefficients and conductivities by 4% or less, with a coefficient's size taken as at least 86 μV/K and at most 500. Any that it changes by over 5%, or doesn't give, is null, as is an axis's coefficient wherever its conductivity is. So is any mass or power factor that rests on one, or itself changes by over 10%, or whose best doping isn't settled."]}, "run_times": {"this_property": ["r²SCAN+SOC single point with band energies, 3 runs (36 atoms, 24 k-points): from 28 s (bands at 10 k-points) to 2.5 min (bands at 73 k-points) on 16 vCPUs (Intel Xeon), summing to 3.9 min.", "r²SCAN+SOC single point with band energies (36 atoms, 24 k-points, bands at 183 k-points): 6.3 min on 16 vCPUs (Intel Xeon).", "BoltzTraP2, band interpolation and Boltzmann transport, 3 runs (36 atoms, 20 bands): from 23 s (145 irreducible k-points) to 27 s (253 irreducible k-points) on 4 vCPUs (AMD EPYC), summing to 75 s.", "BoltzTraP2, band interpolation and search for valleys (36 atoms, 20 bands, 76 irreducible k-points): 2 s on 4 vCPUs (AMD EPYC).", "Together these used 2.8 vCPU-hours."]}}